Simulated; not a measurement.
{"formula": "CaTaAsO6", "space_group": "P-31c", "property": "elastic stiffness", "method": {"name": "r²SCAN, from the stresses under strains of about 1% with the atoms relaxed, at 0 K", "program": "dft", "known_error": "In our tests of r²SCAN on semiconductors and insulators without moments, the bulk modulus was typically 6% from the measured one (167 crystals), and the shear modulus 4%, mostly too high (57)."}, "notes": ["The constants are the independent ones, in Voigt's notation, with x along a and y in the plane of a and b.", "The first three moduli are a polycrystal's, as Hill's means of Reuss's and Voigt's bounds, and they give the sound speeds and the Debye temperature. The hydrostatic bulk modulus is a single crystal's, in the limit of zero pressure. The minimum conductivity is Cahill's estimate of what vibrations alone would carry in the same solid fully disordered, at high temperature, and isn't the crystal's.", "An elastically stable crystal can still have unstable vibrations.", "The values leave out spin–orbit coupling.", "The remaining notes are on the crystal's structure and ground state.", "In a wide-gap oxide of Ti, V, Nb, Ta, Mo or W, the gap in r²SCAN is typically 0 to 15% below the measured edge of absorption, by our tests."], "structure": {"cell": {"a": 5.094, "c": 9.964}, "sites": [["Ca", "2b", 0, 0, 0], ["Ta", "2c", "1/3", "2/3", 0.25], ["As", "2d", "2/3", "1/3", 0.25], ["O", "12i", 0.0217, 0.3859, 0.6452]], "relaxed_in": "r²SCAN", "starting_structure": "a calculated one from the Alexandria database"}, "values": {"bulk_modulus_GPa": 120, "shear_modulus_GPa": 58.5, "young_modulus_GPa": 151, "poisson_ratio": 0.29, "elastically_stable": true, "elastic_constants_GPa": {"C11": 286, "C12": 138, "C13": 60.2, "C33": 125, "C44": 47.7, "C15": 16.7}, "density_g_per_cm3": 5.81, "hydrostatic_bulk_modulus_GPa": 105, "bulk_modulus_bounds_GPa": [105, 135], "shear_modulus_bounds_GPa": [54.0, 63.0], "universal_anisotropy_index": 1.1, "bulk_over_shear_modulus": 2.05, "young_moduli_along_x_y_z_GPa": [198, 198, 108], "linear_compressibilities_along_x_y_z_per_TPa": [1.42, 1.42, 6.65], "longitudinal_sound_speed_km_per_s": 5.84, "transverse_sound_speed_km_per_s": 3.17, "mean_sound_speed_km_per_s": 3.54, "debye_temperature_K": 455, "minimum_lattice_thermal_conductivity_W_per_m_K": 1.3}, "ground_state": {"method": "r²SCAN", "program": "dft", "energy_above_hull_meV_per_atom": 76, "magnetic_order": "none"}, "run_times": {"this_property": ["r²SCAN relaxation in a fixed cell for the elastic constants, 5 runs (18 atoms, 108 k-points): from 8 s (1 step) to 18 s (6 steps) on 16 vCPUs (AMD EPYC), summing to 71 s."]}}